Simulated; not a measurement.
{"material": "PdGa on Si(111)", "family": "metallic compounds on silicon and germanium", "design": {"semiconductor": "Si", "face": "(111)", "contact": "PdGa"}, "name": "PdGa on Si(111)", "semiconductor": "Si", "semiconductor_face": "(111)", "contact": "PdGa", "contact_structure": "relaxed from COD 8103055", "contact_space_group": "P2_13", "spin": "none, so any magnetic order is left out", "terminating_element": null, "segregated_element": null, "method": "Periodic cells of alternating semiconductor and contact, each with two interfaces and its own orientation of the contact, which takes the strain. The learned potential PET-MAD chose each cell's endings and arrangement. Our DFT code then relaxed all but the semiconductor's middle in r²SCAN (PAW, 480 eV). A barrier joins r²SCAN's Fermi level to the bulk's HSE06 band edges through the electrostatic potential in that middle, with spin–orbit coupling in the valence edge. It and the interface energy are means of the cell's two interfaces. The interface energy is against the bulk semiconductor and the strained contact, whose strain energy is the learned potential's, at the chemical potentials given, and against the pure element for any added atoms. A relaxation has settled once its forces are under 0.12 eV/Å and the next step promises under 0.03 eV, or once they are under 0.35 eV/Å and two steps have gained under 0.03 eV.", "check_against_measurements": {"summary": "This method failed its comparison with measurements on such contacts. Against published barriers of 12 compound contacts on Si and Ge, half of them sputtered nitrides and most with one reading, it was 0.30 eV off (root mean square). The difference between two contacts was 0.36 eV off, which is worse than the 0.26 eV of predicting none, and had the right sign in only 7 of 18 pairs that differ by 0.2 eV or more. Three of the nitrides, including the worst miss, had an amorphous layer at the interface, which the calculation lacks, but it fails without them too. SiGe and interface energies are unchecked. So these values are this method's, and aren't known to be a real contact's.", "properties": {}}, "notes": ["every interface is clean and at 0 K; the search lets the outer 3 to 4 Å of each crystal mix, which for a reactive metal can take up most or all of the contact, as that may be only 11 Å thick", "the search is short and can miss the lowest arrangement, and the barriers have no image lowering or band bending", "the k-mesh is shifted to leave out the zone's centre, so states at a band's very edge aren't sampled; a negative barrier means that the Fermi level lies in the band, and its size is rough", "VASP supplied the band edges' small steps from the k-mesh to the true extrema, and the spin–orbit shift"], "caution": "Some of these results are doubtful; see the notes after them.", "electron_barrier_eV": 0.69, "hole_barrier_eV": 0.43, "hse06_band_gap_eV": 1.12, "interface_energy_J_per_m2": 0.56, "values_are": "means over the cells", "cells_without_a_result": 0, "barrier_standard_error_eV": 0.1, "barrier_standard_error_is": "from the 0.14 eV by which such a contact's cells usually scatter", "chemical_potentials_against_the_elements_eV": {"Si": 0.0, "Pd": -0.66, "Ga": -0.66}, "cells": [{"contact_face": "(111)", "contact_strains_percent": [-3.9, -3.9], "area_angstrom2": 38.4, "formula": "Ga16Pd20Si44", "electron_barrier_eV": 0.71, "hole_barrier_eV": 0.41, "interface_energy_J_per_m2": 0.54, "rough_electron_barriers_at_the_semiconductors_upper_and_lower_faces_from_the_field_in_its_middle_eV": [0.9, 0.52], "k_mesh": [6, 6, 1], "largest_force_eV_per_angstrom": 0.071, "relaxation_settled": true, "thickest_mixed_layer_angstrom": 0.0, "contact_atoms": 36, "contact_atoms_over_3.6_angstrom_from_the_semiconductors": 20, "structure_from_the_learned_potential": {"lattice_angstrom": [[0.0, 6.662, 0.0], [-5.77, -3.331, 0.0], [-0.025, 2.213, 36.181]], "species": ["Ga", "Pd", "Ga", "Ga", "Ga", "Pd", "Pd", "Pd", "Pd", "Si", "Si", "Si", "Si", "Si", "Si", "Si", "Si", "Si", "Si", "Si", "Si", "Si", "Si", "Si", "Si", "Si", "Si", "Si", "Si", "Si", "Si", "Si", "Si", "Si", "Si", "Si", "Si", "Si", "Si", "Si", "Si", "Si", "Si", "Si", "Si", "Si", "Si", "Si", "Si", "Si", "Si", "Si", "Si", "Pd", "Pd", "Pd", "Ga", "Pd", "Ga", "Ga", "Ga", "Pd", "Pd", "Pd", "Ga", "Pd", "Ga", "Ga", "Ga", "Pd", "Pd", "Pd", "Ga", "Pd", "Ga", "Ga", "Ga", "Pd", "Pd", "Pd"], "cartesian_positions_angstrom": [[-5.759, -1.11, -15.008], [-3.835, 2.221, -14.697], [-3.23, 4.534, -13.88], [-2.136, 0.542, -13.879], [-0.369, 4.921, -13.877], [-1.552, 2.877, -13.013], [-5.543, -2.791, -13.012], [-4.409, -0.085, -13.012], [-1.915, 5.557, -11.759], [-3.837, 2.228, -11.515], [-5.76, -1.106, -11.106], [-1.968, 3.488, -10.602], [-0.093, 6.544, -10.602], [-3.679, -0.019, -10.601], [-1.937, 3.339, -8.249], [-5.761, 3.31, -8.249], [-3.824, 0.013, -8.249], [-3.85, 4.449, -7.465], [0.004, 4.43, -7.464], [-1.907, 1.114, -7.464], [-1.923, 1.11, -5.104], [-3.846, -2.221, -5.104], [0.0, 4.442, -5.104], [0.0, 2.221, -4.318], [-1.923, -1.11, -4.318], [-3.846, 2.221, -4.318], [0.0, 2.221, -1.963], [-1.923, -1.11, -1.963], [-3.846, 2.221, -1.963], [-3.846, 0.0, -1.178], [0.0, 6.662, -1.178], [-1.923, 3.331, -1.178], [-3.846, 0.0, 1.178], [0.0, 6.662, 1.178], [-1.923, 3.331, 1.178], [-1.923, 1.11, 1.963], [-3.846, -2.221, 1.963], [0.0, 4.442, 1.963], [-1.923, 1.11, 4.318], [-3.846, -2.221, 4.318], [0.0, 4.442, 4.318], [0.0, 2.221, 5.104], [-1.923, -1.11, 5.104], [-3.846, 2.221, 5.104], [-3.839, 2.195, 7.466], [-0.031, 2.218, 7.466], [-1.915, -1.09, 7.466], [-5.724, 3.329, 8.259], [-1.954, 3.372, 8.259], [-3.877, -0.047, 8.26], [-5.316, 3.259, 10.602], [-2.092, 3.76, 10.602], [-4.143, -0.365, 10.604], [-1.795, -0.582, 11.368], [-3.459, 1.838, 11.368], [-0.531, 2.067, 11.372], [-5.776, 1.108, 12.191], [-3.85, 4.435, 12.352], [-3.24, 0.067, 13.423], [-0.376, 0.491, 13.425], [-2.176, 2.752, 13.425], [-1.536, 5.095, 14.333], [-4.444, 2.096, 14.337], [-5.586, -0.544, 14.338], [-3.856, 4.435, 15.255], [-1.931, 1.103, 15.556], [-1.307, 3.414, 16.369], [-4.245, 0.492, 16.371], [-0.248, 6.065, 16.371], [-5.383, -1.56, 17.298], [-3.672, 2.783, 17.3], [-2.517, -1.24, 17.302], [-1.935, 1.103, 18.246], [-5.779, 1.102, 18.498], [-5.154, 3.413, 19.335], [-2.325, 3.824, 19.337], [-4.098, -0.599, 19.338], [-3.458, 1.781, 20.255], [-1.761, -0.55, 20.257], [-0.59, 2.083, 20.258]]}, "structure_relaxed_in_r2scan": {"lattice_angstrom": [[0.0, 6.662, 0.0], [-5.77, -3.331, 0.0], [-0.031, 2.244, 36.146]], "species": ["Ga", "Pd", "Ga", "Ga", "Ga", "Pd", "Pd", "Pd", "Pd", "Si", "Si", "Si", "Si", "Si", "Si", "Si", "Si", "Si", "Si", "Si", "Si", "Si", "Si", "Si", "Si", "Si", "Si", "Si", "Si", "Si", "Si", "Si", "Si", "Si", "Si", "Si", "Si", "Si", "Si", "Si", "Si", "Si", "Si", "Si", "Si", "Si", "Si", "Si", "Si", "Si", "Si", "Si", "Si", "Pd", "Pd", "Pd", "Ga", "Pd", "Ga", "Ga", "Ga", "Pd", "Pd", "Pd", "Ga", "Pd", "Ga", "Ga", "Ga", "Pd", "Pd", "Pd", "Ga", "Pd", "Ga", "Ga", "Ga", "Pd", "Pd", "Pd"], "cartesian_positions_angstrom": [[-5.749, -1.1, -14.97], [-3.845, 2.204, -14.542], [-3.205, 4.545, -13.904], [-2.116, 0.522, -13.914], [-0.406, 4.907, -13.879], [-1.543, 2.874, -12.927], [-5.554, -2.778, -12.954], [-4.405, -0.13, -12.947], [-1.94, 5.569, -11.726], [-3.831, 2.202, -11.658], [-5.753, -1.131, -11.064], [-2.011, 3.511, -10.594], [-0.098, 6.506, -10.587], [-3.676, 0.008, -10.575], [-1.95, 3.33, -8.254], [-5.748, 3.314, -8.251], [-3.848, 0.032, -8.241], [-3.844, 4.456, -7.464], [-0.012, 4.435, -7.46], [-1.903, 1.106, -7.47], [-1.923, 1.11, -5.104], [-3.846, -2.221, -5.104], [0.0, 4.442, -5.104], [0.0, 2.221, -4.318], [-1.923, -1.11, -4.318], [-3.846, 2.221, -4.318], [0.0, 2.221, -1.963], [-1.923, -1.11, -1.963], [-3.846, 2.221, -1.963], [-3.846, 0.0, -1.178], [0.0, 6.662, -1.178], [-1.923, 3.331, -1.178], [-3.846, 0.0, 1.178], [0.0, 6.662, 1.178], [-1.923, 3.331, 1.178], [-1.923, 1.11, 1.963], [-3.846, -2.221, 1.963], [0.0, 4.442, 1.963], [-1.923, 1.11, 4.318], [-3.846, -2.221, 4.318], [0.0, 4.442, 4.318], [0.0, 2.221, 5.104], [-1.923, -1.11, 5.104], [-3.846, 2.221, 5.104], [-3.833, 2.186, 7.462], [-0.02, 2.204, 7.465], [-1.909, -1.108, 7.46], [-5.723, 3.306, 8.257], [-1.938, 3.348, 8.249], [-3.858, -0.054, 8.251], [-5.335, 3.24, 10.607], [-2.062, 3.742, 10.59], [-4.152, -0.337, 10.598], [-1.826, -0.602, 11.336], [-3.462, 1.86, 11.35], [-0.49, 2.066, 11.385], [-5.776, 1.13, 12.251], [-3.871, 4.443, 12.436], [-3.225, 0.09, 13.398], [-0.395, 0.495, 13.438], [-2.158, 2.764, 13.388], [-1.534, 5.112, 14.339], [-4.4, 2.103, 14.367], [-5.594, -0.532, 14.352], [-3.839, 4.458, 15.25], [-1.949, 1.124, 15.573], [-1.304, 3.421, 16.383], [-4.26, 0.497, 16.381], [-0.252, 6.086, 16.353], [-5.37, -1.542, 17.284], [-3.697, 2.779, 17.283], [-2.492, -1.238, 17.308], [-1.911, 1.117, 18.24], [-5.805, 1.126, 18.557], [-5.143, 3.428, 19.339], [-2.358, 3.842, 19.336], [-4.096, -0.58, 19.313], [-3.447, 1.8, 20.228], [-1.79, -0.542, 20.238], [-0.56, 2.089, 20.249]]}}, {"contact_face": "(111)", "contact_strains_percent": [-3.9, -3.9], "area_angstrom2": 38.4, "formula": "Ga17Pd20Si51", "electron_barrier_eV": 0.67, "hole_barrier_eV": 0.45, "interface_energy_J_per_m2": 0.58, "k_mesh": [6, 6, 1], "largest_force_eV_per_angstrom": 0.057, "relaxation_settled": true, "thickest_mixed_layer_angstrom": 0.0, "contact_atoms": 37, "contact_atoms_over_3.6_angstrom_from_the_semiconductors": 24, "structure_from_the_learned_potential": {"lattice_angstrom": [[0.0, 6.662, 0.0], [-5.77, -3.331, 0.0], [1.898, 3.32, 40.322]], "species": ["Ga", "Pd", "Ga", "Ga", "Ga", "Pd", "Pd", "Pd", "Ga", "Pd", "Si", "Si", "Si", "Si", "Si", "Si", "Si", "Si", "Si", "Si", "Si", "Si", "Si", "Si", "Si", "Si", "Si", "Si", "Si", "Si", "Si", "Si", "Si", "Si", "Si", "Si", "Si", "Si", "Si", "Si", "Si", "Si", "Si", "Si", "Si", "Si", "Si", "Si", "Si", "Si", "Si", "Si", "Si", "Si", "Si", "Si", "Si", "Si", "Si", "Si", "Si", "Pd", "Pd", "Pd", "Ga", "Pd", "Ga", "Ga", "Ga", "Pd", "Pd", "Pd", "Ga", "Pd", "Ga", "Ga", "Ga", "Pd", "Pd", "Pd", "Ga", "Pd", "Ga", "Ga", "Ga", "Pd", "Pd", "Pd"], "cartesian_positions_angstrom": [[-3.836, 0.005, -15.945], [-5.763, 3.337, -15.83], [-0.572, 4.369, -14.891], [-1.694, 1.658, -14.892], [-3.48, 3.985, -14.89], [-2.284, -0.684, -13.93], [-5.212, -0.994, -13.933], [-4.018, 1.696, -13.934], [-5.759, 3.338, -13.186], [-1.914, 3.335, -12.909], [-1.919, -1.08, -11.515], [-5.731, -1.11, -11.518], [-3.851, 2.206, -11.518], [-3.834, 0.006, -10.673], [-5.756, 3.336, -10.57], [-1.909, 3.337, -10.553], [-3.84, 0.001, -8.296], [-1.918, 3.334, -8.221], [-5.765, 3.332, -8.222], [-1.93, 1.102, -7.462], [-5.748, 1.105, -7.463], [-3.845, -2.204, -7.463], [-1.923, 1.11, -5.104], [-3.846, -2.221, -5.104], [0.0, 4.442, -5.104], [0.0, 2.221, -4.318], [-1.923, -1.11, -4.318], [-3.846, 2.221, -4.318], [0.0, 2.221, -1.963], [-1.923, -1.11, -1.963], [-3.846, 2.221, -1.963], [-3.846, 0.0, -1.178], [0.0, 6.662, -1.178], [-1.923, 3.331, -1.178], [-3.846, 0.0, 1.178], [0.0, 6.662, 1.178], [-1.923, 3.331, 1.178], [-1.923, 1.11, 1.963], [-3.846, -2.221, 1.963], [0.0, 4.442, 1.963], [-1.923, 1.11, 4.318], [-3.846, -2.221, 4.318], [0.0, 4.442, 4.318], [0.0, 2.221, 5.104], [-1.923, -1.11, 5.104], [-3.846, 2.221, 5.104], [-3.861, 2.233, 7.461], [-1.91, 5.552, 7.461], [-0.015, 2.202, 7.461], [-3.853, -0.003, 8.182], [-1.93, 3.33, 8.248], [-5.774, 3.328, 8.321], [-3.858, -0.004, 10.509], [-1.935, 3.327, 10.607], [-0.012, 6.658, 10.724], [-3.825, -2.171, 11.4], [-5.752, 1.05, 11.399], [-2.0, 1.109, 11.399], [-3.562, -1.865, 13.728], [-5.615, 0.666, 13.728], [-2.393, 1.181, 13.728], [-4.247, 2.598, 14.486], [-0.147, 1.683, 14.489], [-1.409, 5.693, 14.49], [-1.935, 3.325, 15.318], [-3.859, -0.005, 15.47], [-5.536, 1.676, 16.545], [-4.477, -2.297, 16.548], [-1.566, 0.607, 16.55], [-2.128, 4.977, 17.455], [-0.411, 2.668, 17.458], [-3.272, 2.335, 17.459], [-3.86, -0.008, 18.373], [-0.015, 6.656, 18.683], [-1.701, 1.693, 19.492], [-0.644, 4.346, 19.493], [-3.47, 3.936, 19.495], [-4.046, 1.649, 20.416], [-2.334, -0.672, 20.418], [-5.203, -0.992, 20.418], [-0.013, 6.655, 21.384], [-1.939, 3.326, 21.634], [-3.63, -1.655, 22.435], [-2.55, 1.019, 22.436], [-5.406, 0.619, 22.437], [-0.202, 1.653, 23.402], [-4.255, 2.658, 23.405], [-1.36, 5.668, 23.403]]}, "structure_relaxed_in_r2scan": {"lattice_angstrom": [[0.0, 6.662, 0.0], [-5.77, -3.331, 0.0], [1.913, 3.318, 40.329]], "species": ["Ga", "Pd", "Ga", "Ga", "Ga", "Pd", "Pd", "Pd", "Ga", "Pd", "Si", "Si", "Si", "Si", "Si", "Si", "Si", "Si", "Si", "Si", "Si", "Si", "Si", "Si", "Si", "Si", "Si", "Si", "Si", "Si", "Si", "Si", "Si", "Si", "Si", "Si", "Si", "Si", "Si", "Si", "Si", "Si", "Si", "Si", "Si", "Si", "Si", "Si", "Si", "Si", "Si", "Si", "Si", "Si", "Si", "Si", "Si", "Si", "Si", "Si", "Si", "Pd", "Pd", "Pd", "Ga", "Pd", "Ga", "Ga", "Ga", "Pd", "Pd", "Pd", "Ga", "Pd", "Ga", "Ga", "Ga", "Pd", "Pd", "Pd", "Ga", "Pd", "Ga", "Ga", "Ga", "Pd", "Pd", "Pd"], "cartesian_positions_angstrom": [[-3.861, 0.011, -15.955], [-5.756, 3.346, -15.8], [-0.575, 4.36, -14.918], [-1.718, 1.66, -14.93], [-3.453, 3.992, -14.921], [-2.281, -0.671, -13.919], [-5.212, -1.0, -13.944], [-4.045, 1.704, -13.929], [-5.78, 3.349, -13.163], [-1.918, 3.342, -12.924], [-1.92, -1.083, -11.486], [-5.742, -1.115, -11.506], [-3.873, 2.205, -11.495], [-3.844, 0.001, -10.671], [-5.77, 3.336, -10.546], [-1.927, 3.332, -10.559], [-3.842, 0.001, -8.295], [-1.919, 3.331, -8.222], [-5.765, 3.336, -8.201], [-1.932, 1.101, -7.461], [-5.748, 1.102, -7.466], [-3.839, -2.203, -7.461], [-1.923, 1.11, -5.104], [-3.846, -2.221, -5.104], [0.0, 4.442, -5.104], [0.0, 2.221, -4.318], [-1.923, -1.11, -4.318], [-3.846, 2.221, -4.318], [0.0, 2.221, -1.963], [-1.923, -1.11, -1.963], [-3.846, 2.221, -1.963], [-3.846, 0.0, -1.178], [0.0, 6.662, -1.178], [-1.923, 3.331, -1.178], [-3.846, 0.0, 1.178], [0.0, 6.662, 1.178], [-1.923, 3.331, 1.178], [-1.923, 1.11, 1.963], [-3.846, -2.221, 1.963], [0.0, 4.442, 1.963], [-1.923, 1.11, 4.318], [-3.846, -2.221, 4.318], [0.0, 4.442, 4.318], [0.0, 2.221, 5.104], [-1.923, -1.11, 5.104], [-3.846, 2.221, 5.104], [-3.863, 2.237, 7.464], [-1.908, 5.554, 7.462], [-0.016, 2.204, 7.463], [-3.848, -0.003, 8.175], [-1.926, 3.33, 8.249], [-5.772, 3.331, 8.325], [-3.849, -0.006, 10.5], [-1.93, 3.328, 10.613], [-0.007, 6.659, 10.733], [-3.82, -2.17, 11.406], [-5.732, 1.047, 11.392], [-1.993, 1.105, 11.403], [-3.509, -1.894, 13.733], [-5.653, 0.678, 13.717], [-2.377, 1.203, 13.732], [-4.25, 2.585, 14.445], [-0.109, 1.691, 14.422], [-1.418, 5.702, 14.506], [-1.925, 3.297, 15.345], [-3.839, -0.012, 15.478], [-5.539, 1.677, 16.522], [-4.496, -2.305, 16.523], [-1.563, 0.605, 16.581], [-2.128, 4.964, 17.441], [-0.412, 2.666, 17.436], [-3.304, 2.335, 17.461], [-3.875, -0.017, 18.37], [0.008, 6.651, 18.676], [-1.691, 1.7, 19.476], [-0.652, 4.362, 19.508], [-3.454, 3.943, 19.5], [-4.019, 1.661, 20.382], [-2.355, -0.673, 20.383], [-5.227, -0.98, 20.404], [-0.03, 6.663, 21.37], [-1.921, 3.321, 21.7], [-3.63, -1.653, 22.416], [-2.567, 1.024, 22.438], [-5.382, 0.604, 22.434], [-0.178, 1.644, 23.387], [-4.282, 2.643, 23.372], [-1.378, 5.681, 23.38]]}}], "notes_on_the_results": {"notes": ["the chemical potentials given are in the middle of the range that the two crystals allow; the search could add or remove atoms at those, as if from a reservoir, and the interface energy includes what that gained; had the two crystals been their only source, with pure elements left over, the same cells would give about 1.0 J/m², or less if those elements reacted in turn", "at hole barriers under 0.25 eV the Fermi level is inside r²SCAN's own valence band, whose holes may hold the barrier up"]}, "run_times": ["structure search with the learned potential PET-MAD, 2 runs (80 to 88 atoms): 389 to 534 s each on 16 vCPUs (AMD EPYC).", "r²SCAN relaxation in our DFT code, 2 runs (80 to 88 atoms): 53 to 55 s each on 16 vCPUs (AMD EPYC, Intel Xeon).", "r²SCAN single point in our DFT code (80 atoms): 257 s on 16 vCPUs (AMD EPYC).", "r²SCAN single point in our DFT code (88 atoms): 101 s on 16 vCPUs (AMD EPYC)."]}